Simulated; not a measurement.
{"formula": "Zr3CNS", "space_group": "P-3m1", "property": "electric field gradients and quadrupole couplings", "method": {"name": "r²SCAN", "program": "dft", "known_error": "In our tests on 74 crystals, 83 quadrupole couplings of various elements lay typically 10% from the measured ones, and within 25% four times in five, though small ones can be far off."}, "notes": ["The gradients are for atoms at rest. Vzz is the tensor's principal value of largest size. A coupling is the size of eQVzz/h, for the isotope's tabulated quadrupole moment Q (Stone, IAEA, INDC(NDS)-0833, 2021). A site's number counts its element's sites in the structure's order."], "caution": "Some of these results are doubtful; see the notes after them.", "structure": {"cell": {"a": 3.359, "c": 17.547}, "sites": [["Zr", "1a", 0, 0, 0], ["Zr", "1b", 0, 0, 0.5], ["Zr", "2d", "1/3", "2/3", 0.1442], ["Zr", "2d", "1/3", "2/3", 0.3537], ["C", "2d", "1/3", "2/3", 0.58], ["N", "2d", "1/3", "2/3", 0.9277], ["S", "2c", 0, 0, 0.2466]], "relaxed_in": "r²SCAN", "starting_structure": "a calculated one from the Open Quantum Materials Database"}, "values": {"sites": {"Zr1": {"Vzz_1e21_V_per_m2": 1.7, "asymmetry": 0.0, "isotope": "91Zr", "quadrupole_coupling_size_MHz": 7.22, "highest_NQR_line_MHz": 2.17}, "Zr2": {"Vzz_1e21_V_per_m2": 0.2, "asymmetry": 0.0, "isotope": "91Zr", "quadrupole_coupling_size_MHz": 0.837, "highest_NQR_line_MHz": 0.251}, "Zr3": {"Vzz_1e21_V_per_m2": null}, "Zr4": {"Vzz_1e21_V_per_m2": 2.42, "asymmetry": 0.0, "isotope": "91Zr", "quadrupole_coupling_size_MHz": 10.3, "highest_NQR_line_MHz": 3.08}, "C": {"Vzz_1e21_V_per_m2": 0.71, "asymmetry": 0.0}, "N": {"Vzz_1e21_V_per_m2": -0.45, "asymmetry": 0.0, "Vzz_axis": "along c", "isotope": "14N", "quadrupole_coupling_size_MHz": 0.22, "highest_NQR_line_MHz": 0.165}, "S": {"Vzz_1e21_V_per_m2": 3.46, "asymmetry": 0.0, "isotope": "33S", "quadrupole_coupling_size_MHz": 5.8, "highest_NQR_line_MHz": 2.9}}}, "ground_state": {"method": "r²SCAN", "program": "dft", "energy_above_hull_meV_per_atom": 89, "magnetic_order": "none"}, "notes_on_the_results": {"notes": ["In 10²¹ V/m², Vzz comes out as +0.07 (asymmetry 0.00) at Zr3. That isn't given as a value, since it changes much with the k-points.", "By Löwdin's projections, N's p orbital along the axis of Vzz holds 1.43 electrons, and the two across it 1.41 each on average. These counts move charge from anions to cations, so they compare only between sites with like neighbours, and to about 0.03 electron. In our tests an imbalance of under 0.2 electron followed the gradient poorly.", "At Zr1, Zr2, Zr4, C and S, a coarser mesh of k-points may change the gradient by up to a quarter, or by 0.04 × 10²¹ V/m² where it is small."]}, "run_times": {"this_property": ["r²SCAN single point with electric field gradients (12 atoms, 1,444 k-points): 14 s on 16 vCPUs (Intel Xeon).", "r²SCAN single point with electric field gradients (12 atoms, 576 k-points): 26 s on 4 vCPUs (Intel Xeon).", "r²SCAN single point (12 atoms, 576 k-points): 29 s on 4 vCPUs (Intel Xeon).", "Together these used 7.4 vCPU-minutes."]}}